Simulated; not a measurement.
{"formula": "C8H12O2", "space_group": "P2_1/c", "property": "electric field gradients and quadrupole couplings", "method": {"name": "r²SCAN+rVV10", "program": "dft", "known_error": "In our tests on 74 crystals, 83 quadrupole couplings of various elements lay typically 10% from the measured ones, and within 25% four times in five, though small ones can be far off."}, "notes": ["The gradients are for atoms at rest. Vzz is the tensor's principal value of largest size. A coupling is the size of eQVzz/h, for the isotope's tabulated quadrupole moment Q (Stone, IAEA, INDC(NDS)-0833, 2021). A site's number counts its element's sites in the structure's order.", "Our tests had no ²H. Where water or a CH₃, NH₃ or NH₄ group turns, a measured coupling is an average, and can be far smaller.", "The remaining notes are on the crystal's structure and ground state.", "In a crystal of molecules, the gap in r²SCAN+rVV10 was typically 35 to 45% narrower than by G₀W₀ in our tests."], "caution": "Some of these results are doubtful; see the notes after them.", "values": {"sites": {"C1": {"Vzz_1e21_V_per_m2": 3.75, "asymmetry": 0.21}, "C2": {"Vzz_1e21_V_per_m2": 0.82, "asymmetry": 0.85}, "C3": {"Vzz_1e21_V_per_m2": 3.64, "asymmetry": 0.13}, "C4": {"Vzz_1e21_V_per_m2": 0.91, "asymmetry": 0.98}, "H1": {"Vzz_1e21_V_per_m2": 2.61, "asymmetry": 0.05, "isotope": "2H", "quadrupole_coupling_size_MHz": 0.18, "highest_NQR_line_MHz": 0.137}, "H2": {"Vzz_1e21_V_per_m2": 2.81, "asymmetry": 0.01, "isotope": "2H", "quadrupole_coupling_size_MHz": 0.194, "highest_NQR_line_MHz": 0.146}, "H3": {"Vzz_1e21_V_per_m2": 2.8, "asymmetry": 0.02, "isotope": "2H", "quadrupole_coupling_size_MHz": 0.194, "highest_NQR_line_MHz": 0.146}, "H4": {"Vzz_1e21_V_per_m2": 2.73, "asymmetry": 0.06, "isotope": "2H", "quadrupole_coupling_size_MHz": 0.189, "highest_NQR_line_MHz": 0.144}, "H5": {"Vzz_1e21_V_per_m2": 2.81, "asymmetry": 0.01, "isotope": "2H", "quadrupole_coupling_size_MHz": 0.194, "highest_NQR_line_MHz": 0.146}, "H6": {"Vzz_1e21_V_per_m2": 2.77, "asymmetry": 0.01, "isotope": "2H", "quadrupole_coupling_size_MHz": 0.191, "highest_NQR_line_MHz": 0.144}, "O": {"Vzz_1e21_V_per_m2": -19.0, "asymmetry": 0.74, "Vzz_axis": "at 89° to its shortest bond (to C)", "isotope": "17O", "quadrupole_coupling_size_MHz": 11.8, "highest_NQR_line_MHz": 3.26}}}, "structure": {"cell": {"a": 5.768, "b": 6.407, "c": 9.301, "beta": 110.36}, "sites": [["C", "4e", 0.0012, 0.1817, 0.4253], ["C", "4e", 0.1751, 0.2161, 0.0723], ["C", "4e", 0.2277, 0.5867, 0.0516], ["C", "4e", 0.3295, 0.0969, 0.6616], ["H", "4e", 0.0497, 0.7197, 0.6767], ["H", "4e", 0.0761, 0.1365, 0.1369], ["H", "4e", 0.2928, 0.1016, 0.0439], ["H", "4e", 0.3651, 0.7048, 0.0536], ["H", "4e", 0.3043, 0.0725, 0.7715], ["H", "4e", 0.5261, 0.1161, 0.6822], ["O", "4e", 0.1484, 0.4888, 0.9028]], "relaxed_in": "r²SCAN+rVV10", "starting_structure": "a measured one from the Crystallography Open Database"}, "ground_state": {"method": "r²SCAN+rVV10", "program": "dft", "energy_above_hull_meV_per_atom": 167, "magnetic_order": "none"}, "notes_on_the_results": {"notes": ["By Löwdin's projections, O's p orbital along the axis of Vzz holds 1.89 electrons, and the two across it 1.42 each on average. These counts move charge from anions to cations, so they compare only between sites with like neighbours, and to about 0.03 electron. In our tests such counts followed large changes of a gradient, but not always those of about 10%.", "Where the asymmetry is near 1, Vzz's sign and axis say little.", "The remaining notes are on the crystal's structure and ground state.", "Its volume ends 9% smaller and its cell's a ends 6% shorter than in the measured structure from which it began. The calculation leaves out thermal and zero-point expansion."]}, "run_times": {"this_property": ["r²SCAN+rVV10 single point with electric field gradients (44 atoms, 120 k-points): 6 s on 16 vCPUs (AMD EPYC).", "r²SCAN+rVV10 single point (44 atoms, 120 k-points): 16 s on 16 vCPUs (Intel Xeon).", "Together these used 5.9 vCPU-minutes."]}}